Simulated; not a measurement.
{"formula": "Pt8SiB2", "space_group": "C2/m", "property": "Bader charges", "method": {"name": "r²SCAN, with Bader's analysis of the density", "program": "our DFT code", "known_error": "In our tests on over 100 crystals, our DFT code's and VASP's mean charges of an element differed by 0.01 e in the median, and by about 0.3 e at most, in perchlorates, where our DFT code's match a calculation with all the electrons."}, "notes": ["Sites are numbered by element in the order of the structure's list, and are given only where an element's atoms differ by 0.05 e or more.", "A Bader charge is not an oxidation state: in a salt it's usually smaller, and in an alloy it also counts how the atoms share the space.", "Our own script averages the atoms' charges, and gives any maximum of the density on a bond between two like atoms of a non-metal or metalloid to those atoms.", "Electrons between the atoms, as in an electride, count as an atom's unless the density has a maximum there.", "The values leave out spin–orbit coupling."], "values": {"mean_charges_e": {"Pt": -0.34, "Si": 1.87, "B": 0.44}, "charges_of_unlike_sites_e": {"Pt1": -0.45, "Pt2": -0.22, "Pt3": -0.19, "Pt4": -0.52}, "mean_basin_volumes_Å3": {"Pt": 17.2, "Si": 6.9, "B": 6.0}}, "structure": {"cell": {"a": 15.052, "b": 3.496, "c": 5.961, "beta": 94.26}, "sites": [["Pt", "4i", 0.0646, 0, 0.6561], ["Pt", "4i", 0.1808, 0, 0.0315], ["Pt", "4i", 0.3032, 0, 0.3976], ["Pt", "4i", 0.4312, 0, 0.7611], ["Si", "2a", 0, 0, 0], ["B", "4i", 0.2807, 0, 0.7522]], "relaxed_in": "r²SCAN", "starting_structure": "a calculated one from the Alexandria database"}, "ground_state": {"method": "r²SCAN", "program": "our DFT code", "energy_above_hull_meV_per_atom": 74, "magnetic_order": "none"}, "run_times": {"this_property": ["Our DFT code, r²SCAN single point with Bader charges (11 atoms, 588 k-points): 18 s on 16 vCPUs (AMD EPYC)."]}}